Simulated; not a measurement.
{"formula": "Mg2Pt9Sn", "space_group": "P4/mmm", "property": "Mössbauer parameters", "of": {"nucleus": "119Sn"}, "method": {"name": "r²SCAN", "program": "dft", "known_error": "In our tests its isomer shifts missed 27 measured ones by 0.12 mm/s on average, and its splittings were typically a quarter off, and too large for tin(II)."}, "notes": ["The parameters are for atoms at rest. Velocities are for the γ ray of 23.87 keV. The splitting has the sign of eQVzz, for the excited level's tabulated quadrupole moment Q of −132 mb (Stone, IAEA, INDC(NDS)-0833, 2021).", "The isomer shift is against CaSnO₃ or SnO₂, from the density at the nucleus by a straight line that is fitted to the measured shifts of 27 sites. How well it ranks similar crystals hasn't been tested.", "Spin–orbit coupling is left out, which can move the gradients at and beside Pt and Sn. In our tests it moved some heavy elements' by next to nothing, and Bi's in Bi₂Se₃ by over half."], "structure": {"cell": {"a": 3.954, "c": 11.921}, "sites": [["Mg", "2g", 0, 0, 0.3372], ["Pt", "1c", 0.5, 0.5, 0], ["Pt", "2e", 0, 0.5, 0.5], ["Pt", "2h", 0.5, 0.5, 0.3366], ["Pt", "4i", 0, 0.5, 0.1732], ["Sn", "1a", 0, 0, 0]], "relaxed_in": "r²SCAN", "starting_structure": "a calculated one from the Alexandria database"}, "values": {"sites": {"Sn": {"isomer_shift_mm_per_s": 1.51, "quadrupole_splitting_mm_per_s": -0.19, "Vzz_1e21_V_per_m2": 2.26, "asymmetry": 0, "Vzz_axis": "along c"}}}, "ground_state": {"method": "r²SCAN", "program": "dft", "energy_above_hull_meV_per_atom": 3, "magnetic_order": "none"}, "notes_on_the_results": {"notes": ["At Sn, a coarser mesh of k-points changes the quadrupole splitting by 0.01 mm/s.", "By Löwdin's projections, Sn's valence shell holds 1.49 s and 2.62 p electrons, of which the p orbital along the axis of Vzz holds 0.88 electrons, and the two across it 0.87 each on average. These counts move charge from anions to cations, so they compare only between sites with like neighbours, and to about 0.03 electron. In our tests an imbalance of under 0.2 electron followed the gradient poorly. In a few test crystals an s electron was worth about +3.6 mm/s of shift, and a p electron −0.4."]}, "run_times": {"this_property": ["r²SCAN single point with electric field gradients (12 atoms, 1,014 k-points): 16 s on 16 vCPUs (AMD EPYC).", "r²SCAN single point with electric field gradients (12 atoms, 486 k-points): 30 s on 4 vCPUs (Intel Xeon).", "r²SCAN single point (12 atoms, 486 k-points): 38 s on 4 vCPUs (AMD EPYC).", "Together these used 8.8 vCPU-minutes."]}}